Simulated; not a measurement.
{"formula": "Bi3In5S12", "space_group": "C2/m", "property": "point defect", "of": {"defect": "Sn on In's site", "site": ["In", "4i", 0.4022, 0, 0.0058]}, "method": {"name": "r²SCAN supercell at one k-point, searched from several starting structures in PBEsol, corrected for its size, and set against HSE06's band edges", "program": "VASP 6.6.1, with our DFT code for the band edges and the permittivity, and pydefect 0.10.1 for the correction"}, "notes": ["Only the nearest neighbours are listed, so longer bonds may be left out.", "The remaining notes are on the crystal's structure and ground state.", "With spin–orbit coupling a gap in r²SCAN is usually too narrow, so it needn't be nearer the real one than the gap without."], "caution": "Some of these results are doubtful; see the notes after them.", "structure": {"cell": {"a": 33.42, "b": 3.893, "c": 14.465, "beta": 90.37}, "sites": [["Bi", "4i", 0.1344, 0, 0.4855], ["Bi", "4i", 0.3228, 0, 0.7698], ["Bi", "4i", 0.447, 0, 0.2903], ["In", "2a", 0, 0, 0], ["In", "2c", 0, 0, 0.5], ["In", "4i", 0.0699, 0, 0.22], ["In", "4i", 0.2179, 0, 0.9161], ["In", "4i", 0.3264, 0, 0.2799], ["In", "4i", 0.4022, 0, 0.0058], ["S", "4i", 0.0057, 0, 0.3186], ["S", "4i", 0.0621, 0, 0.9013], ["S", "4i", 0.1144, 0, 0.6816], ["S", "4i", 0.1251, 0, 0.1028], ["S", "4i", 0.1931, 0, 0.3483], ["S", "4i", 0.2217, 0, 0.7372], ["S", "4i", 0.2277, 0, 0.0902], ["S", "4i", 0.3185, 0, 0.459], ["S", "4i", 0.3376, 0, 0.1016], ["S", "4i", 0.397, 0, 0.6897], ["S", "4i", 0.4473, 0, 0.473], ["S", "4i", 0.4661, 0, 0.8947]], "relaxed_in": "r²SCAN", "starting_structure": "a calculated one from the Materials Project"}, "values": {"host_band_gap_eV": 2.09, "stable_charges": null, "transition_levels": [{"charges": "+1/0", "above_valence_band_eV": null, "below_conduction_band_eV": null}, {"charges": "0/-1", "above_valence_band_eV": null, "below_conduction_band_eV": null}], "formation_energy_with_fermi_level_at_valence_band_top_eV": {"+1": -1.16, "0": null, "-1": 2.04}, "formation_energy_with_fermi_level_in_mid_gap_eV": null, "growth_for_these_energies": {"favours_the_defect": "most", "chemical_potentials_from_elements_at_0_K_eV": {"Sn": -0.47, "In": -1.16}, "in_equilibrium_with": ["the phases into which the crystal would decompose, in its place", "solid In₂S₃ from the Materials Project", "solid Sn₂S₃ from the Materials Project"]}, "unpaired_electrons": {"+1": 0, "0": 1, "-1": 0}}, "ground_state": {"method": "r²SCAN", "program": "our DFT code", "energy_above_hull_meV_per_atom": 10, "magnetic_order": "none"}, "notes_on_the_results": {"notes": ["Charges from +1 to −1 were calculated, in a supercell of 120 atoms whose images lie 11.7 Å apart. There, at one mean-value k-point, away from Γ, VASP relaxed 13 defect structures with PBEsol, and then, with r²SCAN, the best at each charge that the defect held. A relaxation stops, often at its first step in the second functional, once it is predicted to gain under 4 meV more in the first or 8 meV in the second, and that gain is counted. One that runs out of steps may have up to 50 meV left. The size correction (after Kumagai and Oba) uses a static permittivity of 28 to 63 by axis. Of three sites it is on the one that is lowest at a charge of +1, by 0.12 and 0.22 eV in PBEsol. Its other charges were started only there, and on another site its levels may differ. Of the ten sites that In has, only three were calculated.", "Aligned by the mean electrostatic potential, HSE06's valence-band top lies 0.33 eV below r²SCAN's, and its conduction-band bottom 0.12 eV above r²SCAN's, whose gap is 1.65 eV with the supercell's settings. These values leave out spin–orbit coupling, which narrows the ground state's gap by 0.12 eV. Unless it is said below, a deep level stays put while those edges move, so its depth changes by that edge's shift.", "At a charge of +1, it has 6 S at 2.53 to 2.63 Å, where In had 6 S at 2.57 to 2.68 Å. At a charge of −1, it has 6 S at 2.66 to 3.02 Å, where In had 6 S at 2.57 to 2.68 Å. At a charge of 0 the defect has the localised electron. 32% of its orbital is on one Sn, with 44% in all on six S nearby. The Sn's 6 bonds to S, of 2.53 to 2.63 Å, lengthen by between 0.08 and 0.15 Å.", "These energies put the crystal 10 meV per atom above its competing phases of other formulas, which is within the functional's error, so it is taken as level with them, which narrows the chemical potentials' range or fixes them.", "The following capture's numbers are only for information, and aren't settled, since the energy of one of its two charges isn't. At a charge of 0 the defect can capture a hole from the valence-band top, which frees 1.59 eV. The atoms then move, by 2.8 amu^½ Å in mass-weighted distance, and give 0.48 eV to phonons, so the emission peaks at 1.11 eV. Of that relaxation, 0.12 eV is the correction for the cell's size, mostly for the ions' polarisation beyond it. The motion and its forces are only those within the cell. By the forces that set off that motion, the phonons' mean energy is 29 meV, and so the Huang–Rhys factor is 17. That makes the band 0.28 eV wide at half its height in the cold, and 0.39 eV at 300 K. The two states' parabolas cross 0.63 eV up, which is the classical barrier to capture without light. Any error in HSE06's gap passes into these energies.", "At a charge of 0 the electron is loosely trapped. In our tests such ones came out up to 1.1 eV deeper than in HSE06, so that charge's energy and levels aren't settled. That charge may be the lowest in mid-gap, so the energy there isn't settled.", "These numbers aren't settled, and are only for information. The charges that came out stable are +1, 0 and −1. With the Fermi level at the valence-band top, the formation energy came out at 0.43 eV at a charge of 0. A localised carrier's energy is from an orbital of the distorted cell without it, and moves with its band edge from r²SCAN to HSE06. Counted from the valence-band top, the runs put the level (+1/0) at 1.59 eV and the level (0/−1) at 1.61 eV. In mid-gap the formation energy came out at −0.11 eV.", "With the Fermi level less than 1.16 eV above the valence-band top, or less than 0.05 eV below the conduction-band bottom, its energy is below zero, so it would form until it had pushed the Fermi level back.", "The remaining notes are on the crystal's structure and ground state.", "The crystal's relaxation began in space group P1 with 40 atoms in the primitive cell, and ended within 0.03 Å of the higher symmetry of space group C2/m.", "The ground state's band edges weren't searched for again with spin–orbit coupling, so its gap with that may be too wide.", "Spin–orbit coupling narrows the gap in r²SCAN little, if at all. In our tests on such compounds of Pb, Bi or Po, that gap was typically 20 to 30% narrower than HSE06's, which may itself be too wide."], "on_the_method": {"known_error": "Twenty donors' levels were 0.15 eV from measured ones on average, but the seven deeper than 0.1 eV were 0.4 off and the worst 1.4; formation energies were 0.5 eV off for Schottky and Frenkel pairs, nearly all in halides, and a like calculation of neutral oxygen vacancies was 0.8 eV off."}}, "run_times": {"this_property": ["Our DFT code, r²SCAN single point, 2 runs (40 atoms): 12 s (10 k-points) and 76 s (48 k-points) on 16 vCPUs (Intel Xeon).", "Our DFT code, HSE06 single point with band energies (40 atoms, 6 k-points, bands at 4 k-points): 5.5 min on 32 vCPUs (Intel Xeon).", "Our DFT code, r²SCAN single point with band energies (40 atoms, 20 k-points, bands at 4 k-points): 17 s on 16 vCPUs (AMD EPYC).", "Our DFT code, r²SCAN DFPT Γ-point phonons, permittivity and Born charges with their ground state (40 atoms, 20 k-points, further k-points of its own for the field's response): 21 min on 16 vCPUs (Intel Xeon).", "Our DFT code, r²SCAN DFPT Γ-point phonons with their ground state (40 atoms, 64 k-points): 74 min on 16 vCPUs (Intel Xeon).", "pydefect, finite-size charge corrections, 18 runs: 2 to 11 s each on 4 vCPUs (AMD EPYC), summing to 76 s.", "Its runs, timed or not, include those on the perfect crystal, and any on an element, but not those behind its hull of competing phases."]}}